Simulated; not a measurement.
{"property": "hyperfine couplings of a paramagnetic defect, as ESR and ENDOR would see them", "host": "α-quartz SiO₂", "formula": "SiO2", "defect": "As on a site of Si next to P on a site of Si", "symbol": "As_Si–P_Si", "charge": 1, "spin_S": "1/2", "method": "Every coupling is calculated by DFT, and not measured, in the plane-wave PAW program VASP 6.6.1 (a patched build), with the tensors as in Szász, Hornos, Marsman and Gali (Phys. Rev. B 88, 075202). Each is under its method's name: the screened hybrid HSE06; DD-PBE0, an unscreened hybrid with a share of 1/ε∞ = 0.417 of exact exchange (with ε∞ from r²SCAN in our DFT code); the meta-GGA r²SCAN; or the GGA PBEsol. With less exact exchange a trapped carrier tends to spread further. The cell has 144 sites, on r²SCAN's lattice from our DFT code, with the Γ point alone, a cutoff of 400 eV and the PAW files As_GW, O, P_GW and Si_GW. The starting structure and the spin came from an earlier search over sites, shapes and spins, in r²SCAN and HSE06 in our DFT code. HSE06 relaxed it at that spin, aiming at forces under 0.05 eV/Å. Each method was then made self-consistent at that one structure and spin, from HSE06's orbitals. The contact term includes VASP's perturbative term for the core's polarisation at O, which VASP finds with a GGA's potential in every method. It leaves out the frozen core's polarisation at As, P and Si. The calculation is scalar-relativistic, with no spin–orbit coupling, and so has no g shift and no orbital term. It has no vibrations either. Nuclear spins, moments and abundances are from EasySpin's table, after Stone (IAEA INDC(NDS)-0658 and 0650).", "lab_check": "For nuclei other than transition-metal guests' own, the method passed its check against 73 measured couplings of 45 centres: HSE06's median error in a coupling's size was 7%, with 65 within 30%. DD-PBE0's was 7%, r²SCAN's 10% and PBEsol's 19%. HSE06's median error in 16 measured quadrupole couplings' sizes was 8%, and 58 of 71 centres had the point group of their source's model. Signs weren't checked, and many of the measured values were read from abstracts or from others' tables. Another 8 measured centres have no finished calculation.", "known_error": "In tests in HSE06 on a few centres, the largest coupling of the atom with the most spin changed by up to 7% in a cell twice as large (5 centres, in SiC, AlN, Si₃N₄ and HfO₂), by up to 3% with a higher cutoff and finer grids (9 centres), and by under 1% when relaxed further (10). In the first two of those tests, weaker couplings changed by up to 11% and 6%. All of those were at the Γ point. For five more centres in smaller cells of InGaZnO₄, In₂O₃ and ZnO, three of them at a mean-value point, the higher cutoff and finer grids changed none by over 4%. In narrower gaps the spin reaches further, and the errors are larger: for Se⁺ in Si, in PBEsol, 512 sites on a mesh changed the nearest Si's coupling by about 20%, and a weaker one by over a factor of two. Each PAW file was tested on a few small radicals or free ions, against all-electron X2C in PySCF in the same functional, with the coupling's operator by our own code. Each isotope below has VASP's error in a for the worst test with s-like spin, and for the worst with pure p or d spin, whose a comes from polarisation alone, where there was such a test. Those errors are percentages of the all-electron HSE06 value, and a positive one lies on the side away from zero. With p or d spin, much of r²SCAN's and PBEsol's difference from HSE06 in a is this error in the core's treatment, so b and the atoms' spins compare the functionals more fairly. The field gradients weren't tested in that way. Quadrupole couplings of B, Zn, Ga, Ge and In may be somewhat off. Searching 61 defects again, with three times the random moves, found a lower state at 7 of their 183 stable charges (4%).", "definitions": "Couplings are for H = S·A·I, with the state's whole spin S, and include the sign of the isotope's magnetic moment. The isotropic part a is the contact term. The axial part b is half of the dipolar principal value of largest size, so an axial tensor has a + 2b along its axis and a − b across it. At g = 2, 28.0 MHz splits a line by 1 mT. Vzz is the electric field gradient's principal value of largest size, and η is |Vxx − Vyy|/|Vzz|. In the methods other than HSE06, b and Vzz are from the principal values whose axes lie nearest to HSE06's. An atom's spin is the net spin, in electrons, of all the space that is nearer to it than to any other atom, so a vacancy's is shared among its neighbours. The parts by angular momentum are those within its PAW sphere, which misses much of a diffuse orbital and can take in some of a neighbour's. Places are in Å from the defect's middle. They and the axes are in the Cartesian frame of the primitive cell below. A small v is a vacancy.", "notes": ["In the search this charge was never the lowest, at any Fermi level in the gap, so it would be seen only out of equilibrium, as after light or irradiation."], "structure_in_HSE06": {"in_words": "One P lies on a 4-fold site of Si, with 4 O at 1.52 to 1.54 Å. One As lies on a 4-fold site of Si, with 4 O at 1.72 to 2.01 Å. Those two atoms are 3.14 Å apart.", "atoms_as_element_x_y_z_spin": ["P 1.19 0.00 1.02 0.01", "As -1.19 0.00 -1.02 0.39", "O 0.20 0.80 0.19 0.22", "O 1.48 0.84 2.27 0.02", "O 2.48 -0.33 0.25 0.00", "O 0.64 -1.36 1.49 0.00", "O -1.83 1.50 -1.56 0.05", "O -2.31 -0.48 0.19 0.04", "O -1.52 -1.15 -2.34 0.23"]}, "spin_on_all_atoms_by_element": {"HSE06": {"As": 0.39, "O": 0.59, "P": 0.01, "Si": 0.01}, "DD-PBE0": {"As": 0.4, "O": 0.59, "P": 0.01, "Si": 0.01}, "r²SCAN": {"As": 0.38, "O": 0.6, "P": 0.01, "Si": 0.01}, "PBEsol": {"As": 0.36, "O": 0.61, "P": 0.01, "Si": 0.01}}, "isotopes": {"⁷⁵As": {"I": "3/2", "γ/2π_MHz/T": 7.315, "Q_barn": 0.314, "natural_abundance_percent": 100.0, "tests_on_radicals": {"with s-like spin": {"all_electron_a_in_HSE06_MHz": 1127, "VASP's_error_percent": {"HSE06": 2, "r²SCAN": -3, "PBEsol": 3}}, "with pure p spin": {"all_electron_a_in_HSE06_MHz": -25.0, "VASP's_error_percent": {"HSE06": 43, "r²SCAN": 218, "PBEsol": -30}}, "VASP's_error_in_b_in_HSE06_percent": 1}}, "³¹P": {"I": "1/2", "γ/2π_MHz/T": 17.251, "natural_abundance_percent": 100.0, "tests_on_radicals": {"with s-like spin": {"all_electron_a_in_HSE06_MHz": 1159, "VASP's_error_percent": {"HSE06": 2, "r²SCAN": -4, "PBEsol": 3}}, "with pure p spin": {"all_electron_a_in_HSE06_MHz": 131, "VASP's_error_percent": {"HSE06": 14, "r²SCAN": -21, "PBEsol": 31}}, "VASP's_error_in_b_in_HSE06_percent": -1}}, "¹⁷O": {"I": "5/2", "γ/2π_MHz/T": -5.774, "Q_barn": -0.0256, "natural_abundance_percent": 0.038, "tests_on_radicals": {"with s-like spin": {"all_electron_a_in_HSE06_MHz": -275, "VASP's_error_percent": {"HSE06": 3, "r²SCAN": 15, "PBEsol": 6}}, "with pure p spin": {"all_electron_a_in_HSE06_MHz": -58.8, "VASP's_error_percent": {"HSE06": 5, "r²SCAN": 69, "PBEsol": 19}}, "VASP's_error_in_b_in_HSE06_percent": 2}}, "²⁹Si": {"I": "1/2", "γ/2π_MHz/T": -8.465, "natural_abundance_percent": 4.6832, "tests_on_radicals": {"with s-like spin": {"all_electron_a_in_HSE06_MHz": -416, "VASP's_error_percent": {"HSE06": 1, "r²SCAN": -5, "PBEsol": 2}}, "with pure p spin": {"all_electron_a_in_HSE06_MHz": -145, "VASP's_error_percent": {"HSE06": 3, "r²SCAN": -15, "PBEsol": 8}}, "VASP's_error_in_b_in_HSE06_percent": -1}}}, "about_the_shells": "No symmetry was imposed on the runs. The approximate point group has those of the crystal's operations that keep the nearby atoms within 0.07 Å (0.2 Å in a flexible network, if its bonds match), and the main spins and their couplings within 15%, in HSE06 or on a mesh if one was run. Spins and tensors are averaged over it, since the supercell and its k-point often have less symmetry than the defect. Where they split like nuclei by more than that, the group found is too low. A shell is the nuclei of one element that lie about as far from the defect's middle and whose principal values match within about 5% of the largest, by symmetry or by chance. Its values are their mean, and its place, neighbours and axis are those of one of them. Only the defect's own atoms, those with the most spin and the most strongly coupled are given, and none that lies nearly as close to the defect's image in the next cell. The values are for one frozen structure, whose spin can be gathered on fewer atoms than ESR finds. A real centre that hops or tunnels between like distortions shows their average, and one on another of the host's sites may differ.", "approximate_point_group": "C1", "shells": [{"nucleus": "⁷⁵As", "count": 1, "role": "the defect's own and the one with the most spin in HSE06", "place_Å": "-1.19 0.00 -1.02", "neighbours": "4 O at 1.72 to 2.01 Å", "spin_on_each_atom": {"HSE06": 0.388, "DD-PBE0": 0.399, "r²SCAN": 0.381, "PBEsol": 0.362}, "spin_in_its_sphere_in_HSE06": {"s": 0.184, "p": 0.1, "d": 0.007}, "isotropic_a_MHz": {"HSE06": 4532, "DD-PBE0": 4660, "r²SCAN": 4399, "PBEsol": 4277}, "axial_b_MHz": {"HSE06": 93.5, "DD-PBE0": 105, "r²SCAN": 88.6, "PBEsol": 74.1}, "principal_values_in_HSE06_MHz": [4719, 4457, 4419], "axis_of_b_in_HSE06": "0.97 -0.21 0.07", "quadrupole_coupling_eQVzz/h_MHz": {"HSE06": -103, "DD-PBE0": -112, "r²SCAN": -102, "PBEsol": -86.9}, "η_in_HSE06": 0.17}, {"nucleus": "³¹P", "count": 1, "role": "the defect's own", "place_Å": "1.19 0.00 1.02", "from_the_nearest_atom_with_the_most_spin_Å": 3.14, "neighbours": "4 O at 1.52 to 1.54 Å", "spin_on_each_atom": {"HSE06": 0.007, "DD-PBE0": 0.006, "r²SCAN": 0.007, "PBEsol": 0.01}, "spin_in_its_sphere_in_HSE06": {"p": 0.002, "d": 0.007}, "isotropic_a_MHz": {"HSE06": -4.61, "DD-PBE0": -10.9, "r²SCAN": -4.89, "PBEsol": 3.56}, "axial_b_MHz": {"HSE06": 5.36, "DD-PBE0": 5.2, "r²SCAN": 5.57, "PBEsol": 5.58}, "principal_values_in_HSE06_MHz": [-10.4, -9.48, 6.11], "axis_of_b_in_HSE06": "-0.28 0.95 -0.16"}, {"nucleus": "¹⁷O", "count": 1, "place_Å": "0.20 0.80 0.19", "from_the_nearest_atom_with_the_most_spin_Å": 2.01, "neighbours": "1 P at 1.52 Å and 1 As at 2.01 Å", "spin_on_each_atom": {"HSE06": 0.223, "DD-PBE0": 0.224, "r²SCAN": 0.225, "PBEsol": 0.22}, "spin_in_its_sphere_in_HSE06": {"s": 0.019, "p": 0.183}, "isotropic_a_MHz": {"HSE06": -164, "DD-PBE0": -178, "r²SCAN": -171, "PBEsol": -144}, "core's_part_of_a_in_HSE06_MHz": 29.2, "axial_b_MHz": {"HSE06": -37.3, "DD-PBE0": -38.0, "r²SCAN": -38.0, "PBEsol": -35.3}, "principal_values_in_HSE06_MHz": [-239, -127, -127], "axis_of_b_in_HSE06": "0.42 0.61 0.67", "quadrupole_coupling_eQVzz/h_MHz": {"HSE06": -6.07, "DD-PBE0": -6.25, "r²SCAN": -5.9, "PBEsol": -5.67}, "η_in_HSE06": 0.78}, {"nucleus": "¹⁷O", "count": 1, "place_Å": "-1.52 -1.15 -2.34", "from_the_nearest_atom_with_the_most_spin_Å": 1.78, "neighbours": "1 Si at 1.65 Å and 1 As at 1.78 Å", "spin_on_each_atom": {"HSE06": 0.235, "DD-PBE0": 0.238, "r²SCAN": 0.235, "PBEsol": 0.229}, "spin_in_its_sphere_in_HSE06": {"s": 0.008, "p": 0.205}, "isotropic_a_MHz": {"HSE06": -60.2, "DD-PBE0": -66.4, "r²SCAN": -73.6, "PBEsol": -53.7}, "core's_part_of_a_in_HSE06_MHz": 35.2, "axial_b_MHz": {"HSE06": -42.8, "DD-PBE0": -44.0, "r²SCAN": -43.0, "PBEsol": -39.7}, "principal_values_in_HSE06_MHz": [-146, -17.7, -17.1], "axis_of_b_in_HSE06": "0.59 0.48 0.66", "quadrupole_coupling_eQVzz/h_MHz": {"HSE06": -6.48, "DD-PBE0": -6.73, "r²SCAN": -6.21, "PBEsol": -5.96}, "η_in_HSE06": 0.8}, {"nucleus": "¹⁷O", "count": 1, "place_Å": "-2.31 -0.48 0.19", "from_the_nearest_atom_with_the_most_spin_Å": 1.72, "neighbours": "1 Si at 1.64 Å and 1 As at 1.72 Å", "spin_on_each_atom": {"HSE06": 0.041, "DD-PBE0": 0.039, "r²SCAN": 0.041, "PBEsol": 0.046}, "spin_in_its_sphere_in_HSE06": {"s": 0.007, "p": 0.03}, "isotropic_a_MHz": {"HSE06": -65.8, "DD-PBE0": -63.5, "r²SCAN": -68.7, "PBEsol": -71.0}, "core's_part_of_a_in_HSE06_MHz": 3.95, "axial_b_MHz": {"HSE06": -7.36, "DD-PBE0": -7.17, "r²SCAN": -7.4, "PBEsol": -7.61}, "principal_values_in_HSE06_MHz": [-80.5, -58.6, -58.2], "axis_of_b_in_HSE06": "0.87 0.17 -0.46", "quadrupole_coupling_eQVzz/h_MHz": {"HSE06": -8.3, "DD-PBE0": -8.5, "r²SCAN": -8.08, "PBEsol": -7.83}, "η_in_HSE06": 0.26}, {"nucleus": "¹⁷O", "count": 1, "place_Å": "-1.83 1.50 -1.56", "from_the_nearest_atom_with_the_most_spin_Å": 1.72, "neighbours": "1 Si at 1.65 Å and 1 As at 1.72 Å", "spin_on_each_atom": {"HSE06": 0.048, "DD-PBE0": 0.045, "r²SCAN": 0.047, "PBEsol": 0.053}, "spin_in_its_sphere_in_HSE06": {"s": 0.006, "p": 0.038}, "isotropic_a_MHz": {"HSE06": -48.5, "DD-PBE0": -47.6, "r²SCAN": -50.5, "PBEsol": -50.9}, "core's_part_of_a_in_HSE06_MHz": 5.8, "axial_b_MHz": {"HSE06": -9.12, "DD-PBE0": -8.88, "r²SCAN": -9.21, "PBEsol": -9.42}, "principal_values_in_HSE06_MHz": [-66.8, -39.5, -39.3], "axis_of_b_in_HSE06": "0.73 -0.68 0.03", "quadrupole_coupling_eQVzz/h_MHz": {"HSE06": -8.28, "DD-PBE0": -8.5, "r²SCAN": -8.03, "PBEsol": -7.78}, "η_in_HSE06": 0.22}, {"nucleus": "²⁹Si", "count": 1, "place_Å": "-3.78 -0.14 0.83", "from_the_nearest_atom_with_the_most_spin_Å": 3.19, "neighbours": "4 O at 1.60 to 1.64 Å", "spin_on_each_atom": {"HSE06": 0.007, "DD-PBE0": 0.006, "r²SCAN": 0.007, "PBEsol": 0.008}, "spin_in_its_sphere_in_HSE06": {"s": 0.003, "p": 0.004, "d": 0.001}, "isotropic_a_MHz": {"HSE06": -24.6, "DD-PBE0": -22.8, "r²SCAN": -25.8, "PBEsol": -28.3}, "axial_b_MHz": {"HSE06": -1.87, "DD-PBE0": -1.82, "r²SCAN": -1.86, "PBEsol": -1.94}, "principal_values_in_HSE06_MHz": [-28.4, -22.8, -22.7], "axis_of_b_in_HSE06": "0.87 -0.28 -0.40"}, {"nucleus": "¹⁷O", "count": 1, "place_Å": "1.48 0.84 2.27", "from_the_nearest_atom_with_the_most_spin_Å": 4.32, "neighbours": "1 P at 1.53 Å and 1 Si at 1.66 Å", "spin_on_each_atom": {"HSE06": 0.018, "DD-PBE0": 0.016, "r²SCAN": 0.02, "PBEsol": 0.023}, "spin_in_its_sphere_in_HSE06": {"s": 0.001, "p": 0.015}, "isotropic_a_MHz": {"HSE06": -8.54, "DD-PBE0": -8.34, "r²SCAN": -10.3, "PBEsol": -9.14}, "core's_part_of_a_in_HSE06_MHz": 2.52, "axial_b_MHz": {"HSE06": -3.38, "DD-PBE0": -3.06, "r²SCAN": -3.82, "PBEsol": -4.0}, "principal_values_in_HSE06_MHz": [-15.3, -5.25, -5.07], "axis_of_b_in_HSE06": "0.49 -0.26 0.83", "quadrupole_coupling_eQVzz/h_MHz": {"HSE06": -7.16, "DD-PBE0": -7.31, "r²SCAN": -6.97, "PBEsol": -6.77}, "η_in_HSE06": 0.29}], "agreement_between_methods": {"about": "Each is against HSE06. The overlap is 1 − Σ|s − s′|/Σ(|s| + |s′|) over all atoms, and is 1 where their spins are the same. The counts and the mean are over the shells above that have a principal value of 5 MHz or more in HSE06, and the mean is of the changes' sizes, in the principal value whose axis lies nearest to that of HSE06's largest.", "DD-PBE0": {"overlap_of_the_atoms'_spins": 0.98, "shells_with_the_same_sign_of_a": "8 of 8", "same_strongest_shell": true, "mean_change_in_the_largest_principal_value_percent": 11}, "r²SCAN": {"overlap_of_the_atoms'_spins": 0.99, "shells_with_the_same_sign_of_a": "8 of 8", "same_strongest_shell": true, "mean_change_in_the_largest_principal_value_percent": 6}, "PBEsol": {"overlap_of_the_atoms'_spins": 0.96, "shells_with_the_same_sign_of_a": "7 of 8", "same_strongest_shell": true, "mean_change_in_the_largest_principal_value_percent": 17}}, "host_crystal": {"space_group": "P3_221", "primitive_cell_Å": ["4.9192 0.0000 0.0000", "-2.4596 4.2602 0.0000", "0.0000 0.0000 5.4160"], "supercell_matrix": [[-2, 1, 0], [-2, -3, 0], [2, 1, 2]], "nearest_image_Å": 13}, "run_times": ["a rough start in PBEsol or PBEsol+U, an HSE06 relaxation, and the couplings in HSE06 and then in the three other methods, in VASP (144 atoms): 7,052 s on 16 vCPUs (AMD EPYC)."]}